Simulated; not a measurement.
{"formula": "Sr2Co(SeO3)3", "space_group": "P-1", "property": "orbital make-up of the electronic states", "method": {"name": "r²SCAN+U (U = 2.3 eV on Co), with Löwdin's projections of the states", "program": "our DFT code", "known_error": "In our tests on eleven compounds of Cr to Ni, VASP's U, which acts on other orbitals than our DFT code's, gave the d states 1 to 9 points more of the valence edge, in one made the lowest empty state another band's, and moved the d states' centre up by up to 0.4 eV and the anion's p down by up to 0.6 in the five where those were compared, while another choice of orbitals often changes a share by 10 to 60% of itself."}, "notes": ["Our DFT code projects the states on free atoms' orbitals, made orthogonal by Löwdin's method, and our own script averages over energy, so counts and shares are approximate.", "A shell's centre is the mean energy of the middle 80% of its filled states, over all its element's atoms, and its marks are the means around their 10% and 90% points. Its count includes its share of the bonds, so a formally empty shell has one too.", "What a shell has below the lowest energy that is counted, as in the 2s bands of N, O and F, is left out, so its count can be short.", "Energies are from the valence-band top, and states are counted down to −12 eV. A shell may have gaps between its marks, so its centre is a mean and needn't be a level. Weight in a distant band can pull a mark far out, and the centre too.", "The U lowers the filled states of the shell that it acts on and raises the empty ones, so these figures depend on its size.", "The shares of the highest filled and the lowest empty state are means over any states that are degenerate with them. Those within 0.3 eV can differ, since a flatter band nearby can outweigh that state.", "The rest of the states lies in shells that aren't named, such as most elements' outer s, or in no orbital, as between the atoms. Most metals' empty p shells aren't projected on, so their neighbours' counts and shares take in part of that weight.", "The empty d shell of Sr is projected on for the shares, and not for the counts.", "The d shell of Sr is wide enough to take in part of the neighbours' states, so its weight in the filled states can be too high.", "These states are calculated without spin–orbit coupling, which would split Se 4p.", "The remaining notes are on the crystal's structure and ground state.", "In our tests on oxides, the gap in r²SCAN with a U missed measured ones by 0.5 eV on average, and was about as often too wide as too narrow.", "r²SCAN+U can choose the wrong magnetic order, or give one to a crystal that really has none."], "caution": "The crystal's structure or ground state is in some doubt; see the notes after the results.", "values": {"filled_shells": {"Co 3d": {"electrons_per_atom": 7.2, "centre_eV": -2.38, "lower_mark_eV": -5.1, "upper_mark_eV": -0.2}, "Se 4p": {"electrons_per_atom": 2.1, "centre_eV": -5.17, "lower_mark_eV": -6.7, "upper_mark_eV": -1.5}, "O 2p": {"electrons_per_atom": 5.0, "centre_eV": -2.97, "lower_mark_eV": -6.2, "upper_mark_eV": -1.0}}, "shares_within_0.3_eV_of_the_valence_band_top_percent": {"Co 3d": 53, "O 2p": 37, "Se 4p": 5, "Sr 4d": 1, "the rest": 4}, "shares_within_0.3_eV_of_the_conduction_band_bottom_percent": {"Co 3d": 88, "O 2p": 4, "Se 4p": 4, "Sr 4d": 1, "the rest": 3}, "shares_of_the_highest_filled_state_percent": {"Co 3d": 45, "O 2p": 41, "Se 4p": 7, "Sr 4d": 1, "the rest": 5}, "shares_of_the_lowest_empty_state_percent": {"Co 3d": 84, "Se 4p": 7, "O 2p": 4, "Sr 4d": 2, "the rest": 4}}, "structure": {"cell": {"a": 7.343, "b": 7.659, "c": 8.749, "alpha": 103.37, "beta": 105.59, "gamma": 95.42}, "sites": [["Sr", "2i", 0.1262, 0.4845, 0.3053], ["Sr", "2i", 0.2539, 0.9106, 0.1102], ["Co", "2i", 0.4037, 0.6637, 0.745], ["Se", "2i", 0.134, 0.9162, 0.7048], ["Se", "2i", 0.2652, 0.3642, 0.9135], ["Se", "2i", 0.4027, 0.2102, 0.5427], ["O", "2i", 0.013, 0.1258, 0.1825], ["O", "2i", 0.0254, 0.2965, 0.8551], ["O", "2i", 0.1318, 0.6989, 0.5954], ["O", "2i", 0.2693, 0.5896, 0.9106], ["O", "2i", 0.3272, 0.3676, 0.116], ["O", "2i", 0.3356, 0.4204, 0.568], ["O", "2i", 0.3517, 0.9456, 0.8504], ["O", "2i", 0.3736, 0.7506, 0.3279], ["O", "2i", 0.4393, 0.1799, 0.3556]], "relaxed_in": "r²SCAN+U (U = 2.3 eV on Co)", "starting_structure": "a calculated one from the Materials Project"}, "ground_state": {"method": "r²SCAN+U", "program": "our DFT code", "energy_above_hull_meV_per_atom": 0, "magnetic_order": "antiferromagnetic"}, "notes_on_the_results": {"notes": ["The remaining notes are on the crystal's structure and ground state.", "The electrons with a U may settle in several states, and this is the lowest that a search found in this cell."]}, "run_times": {"this_property": ["Our DFT code, r²SCAN+U single point with density of states, 2 runs (60 atoms, 36 k-points, 240-point k-mesh for the density of states, spin-polarised): 16 to 19 min each on 16 vCPUs (AMD EPYC).", "Of these, the runs added for the analysis of the shells (methods run: r²SCAN+U) used 4.2 vCPU-hours.", "Of these, the runs added for the analysis of the band edges (methods run: r²SCAN+U) used 5.0 vCPU-hours.", "A calculation may also rest on runs that weren't added for it."]}}